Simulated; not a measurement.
{"formula": "Mg3MoN4", "space_group": "Pmn2_1", "property": "point defect", "of": {"defect": "O on N's site", "site": ["N", "4b", 0.2305, 0.6774, 0.5976]}, "method": {"name": "HSE06 supercell at one k-point, with the atoms held where r²SCAN left them after a search in PBEsol, and corrected for its size", "program": "VASP 6.6.1, with our DFT code for the band gap and the permittivities, and pydefect 0.10.1 for the correction", "known_error": "Twenty donors' levels were 0.13 eV from measured ones on average, but the eight deeper than 0.1 eV were 0.3 off and the worst 1.2."}, "notes": ["Each charge's spin was chosen at a k-point that splits degenerate levels, and in PBEsol unless another came close there, so a higher one may be the true one. Only the nearest neighbours are listed, so longer bonds may be left out.", "The remaining notes are on the crystal's structure and ground state.", "The gap in r²SCAN is typically 20 to 30% too narrow, by our tests."], "caution": "Some of these results are doubtful; see the notes after them.", "structure": {"cell": {"a": 6.726, "b": 5.816, "c": 5.229}, "sites": [["Mg", "2a", 0, 0.1612, 0], ["Mg", "4b", 0.2476, 0.3309, 0.4993], ["Mo", "2a", 0, 0.8293, 0.4906], ["N", "2a", 0, 0.1351, 0.5969], ["N", "2a", 0, 0.8266, 0.1381], ["N", "4b", 0.2305, 0.6774, 0.5976]], "relaxed_in": "r²SCAN", "starting_structure": "a calculated one from the Materials Project"}, "values": {"host_band_gap_eV": 4.25, "stable_charges": null, "transition_levels": [{"charges": "+1/0", "above_valence_band_eV": 3.19, "below_conduction_band_eV": 1.07}, {"charges": "0/-1", "above_valence_band_eV": null, "below_conduction_band_eV": null}]}, "ground_state": {"method": "r²SCAN", "program": "our DFT code", "energy_above_hull_meV_per_atom": 0, "magnetic_order": "none"}, "notes_on_the_results": {"notes": ["Charges from +1 to −1 were calculated, in a supercell of 64 atoms whose images lie 10.3 Å apart. There, at one mean-value k-point, away from Γ, VASP relaxed 13 defect structures with PBEsol, and then, with r²SCAN, the best at each charge that the defect held. A relaxation stops, often at its first step in the second functional, once it is predicted to gain under 4 meV more in the first or 8 meV in the second, and that gain is counted. One that runs out of steps may have up to 50 meV left. The size correction (after Kumagai and Oba) uses a static permittivity of 8.6 to 10.8 by axis. Of three sites it is on the one that is lowest at a charge of +1, by 0.00 and 0.01 eV in PBEsol. Its other charges were started only there, and on another site its levels may differ.", "VASP then ran HSE06 on three of the defect's structures and on the perfect cell, with the atoms held. Those are the states that were stable in r²SCAN or might become so, and the hybrid hasn't tested any other charge. The valence-band top is the perfect cell's highest level, moved by r²SCAN's step from its k-point to the true top, and the gap of 4.3 eV is HSE06's by our DFT code.", "The study in r²SCAN has these doubts. At a charge of −1, but for the move of the conduction-band bottom to HSE06's, electrons are bound hardly more deeply than in the perfect crystal, if at all, and may lie on the host. So that charge isn't counted. Whether a charge more negative than 0 is stable isn't known, since that turns on an energy that this method can't give. The hybrid ran only on its structures, so a level beside a charge of −1 isn't settled here either.", "As the Fermi level rises through the gap, the defect's charge seems to go from +1 to 0, then −1. (+1/0) lies 3.19 eV above the valence-band top and 1.07 eV below the conduction-band bottom. (0/−1) isn't settled, and came out 4.10 eV above the valence-band top and 0.15 eV below the conduction-band bottom.", "Counting from the valence-band top, the study from r²SCAN's energies, in the same gap, has (+1/0) at 3.32 eV; (0/−1) at 4.06 eV. Not all of that study's levels are settled.", "At a charge of +1, it has 1 Mo at 1.95 Å and 3 Mg at 2.10 Å, where N had 1 Mo at 1.87 Å and 3 Mg at 2.10 Å. At a charge of 0, with one unpaired electron and 81% of the atoms' spin on one Mo, it has 3 Mg at 2.02 to 2.07 Å and 1 Mo at 2.07 Å, where N had 1 Mo at 1.87 Å and 3 Mg at 2.10 Å. At a charge of −1, with two unpaired electrons and 85% of the atoms' spin on one Mo, it has 3 Mg at 2.00 to 2.03 Å and 1 Mo at 2.11 Å, where N had 1 Mo at 1.87 Å and 3 Mg at 2.10 Å.", "At a charge of −1, HSE06 leaves a force of 0.8 eV/Å, net of any in the perfect cell, on an atom, so that state might gain up to some tenths of an eV by relaxing.", "HSE06 often makes so wide a gap too narrow, by a few tenths of an eV or, in the widest, by over 2 eV, so levels may lie further from one edge or both than is given, and one just inside the true gap may be missed.", "The remaining notes are on the crystal's structure and ground state.", "Learned potentials relaxed some other structures of this formula and put them higher, and DFT didn't calculate them, so one may still be lower."]}, "run_times": {"this_property": ["Our DFT code, r²SCAN single point (16 atoms, 48 k-points): 7 s on 4 vCPUs (AMD EPYC 9R45).", "Our DFT code, HSE06 single point with band energies (16 atoms, 36 k-points, bands at 6 k-points): 66 s on 16 vCPUs (AMD EPYC).", "Our DFT code, r²SCAN single point with band energies (16 atoms, 108 k-points, bands at 4 k-points): 15 s on 4 vCPUs (AMD EPYC).", "Our DFT code, r²SCAN DFPT Γ-point phonons, permittivity and Born charges with their ground state (16 atoms, 48 k-points, further k-points of its own for the field's response): 91 s on 4 vCPUs (Intel Xeon 6975P-C).", "pydefect, finite-size charge corrections, 16 runs: 2 to 4 s each on 4 vCPUs (AMD EPYC), summing to 35 s.", "Its runs, timed or not, include those on the perfect crystal, and the semilocal search for the defect's structures."]}}